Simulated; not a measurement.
{"formula": "Y2P4O13", "space_group": "C222_1", "property": "surface energy and band edges", "of": {"face": "(0 1 0)", "termination": "2 O, with P2O2 at 1.20 Å beneath it as cut"}, "method": {"name": "r²SCAN on a slab, with HSE06 for the band edges that are marked so", "program": "dft", "known_error": "In our tests on ten faces, ionisation energies were on average 0.4 eV off in HSE06 and 0.8 in r²SCAN, and up to 1.1 and 1.7 too low (MgO), and seven faces' affinities 0.3 and 0.4 eV off on average, and up to 0.9 and 1.2; the surface energy is untested."}, "notes": ["The band edges are the crystal's own, and leave out the face's states in the gap.", "The cut breaks 6.6 Y–O (2.21 Å) bonds per nm², for the two new faces together.", "The slab is bare and stoichiometric. A learned potential (PET-OMat) chose its cut and starting positions, from which r²SCAN relaxed it, with its middle held. A reconstruction may have been missed.", "The remaining notes are on the crystal's structure and ground state.", "The gap in r²SCAN is typically 20 to 30% too narrow, by our tests."], "caution": "Some of these results are doubtful; see the notes after them.", "structure": {"cell": {"a": 7.041, "b": 17.35, "c": 8.588}, "sites": [["Y", "8c", 0.2502, 0.1465, 0.1467], ["P", "8c", 0.2138, 0.4359, 0.2737], ["P", "8c", 0.2407, 0.1594, 0.5008], ["O", "4b", 0, 0.4109, 0.25], ["O", "8c", 0.0789, 0.3518, 0.9032], ["O", "8c", 0.0787, 0.1574, 0.3828], ["O", "8c", 0.2044, 0.0837, 0.6062], ["O", "8c", 0.2092, 0.1162, 0.8962], ["O", "8c", 0.2336, 0.4797, 0.7017], ["O", "8c", 0.244, 0.2278, 0.6067]], "relaxed_in": "r²SCAN", "starting_structure": "a calculated one from the Materials Project", "slab": {"atoms": 114, "thickness_A": 26.0, "surface_cell": {"a": 7.04, "b": 8.59, "gamma": 90.0}}}, "values": {"surface_energy_J_per_m2": 0.9, "ionisation_energy_eV": 8.85, "electron_affinity_eV": 2.41, "ionisation_energy_hse06_eV": 9.71, "electron_affinity_hse06_eV": 2.1, "gap_at_face_eV": 5.25, "filled_surface_states_above_valence_top_eV": 1.03, "empty_surface_states_below_conduction_bottom_eV": 0.15, "tensile_surface_stress_averaged_over_directions_N_per_m": 1.2, "outer_atoms_move_out_from_slab_middle_A": {"O": 0.08}}, "ground_state": {"method": "r²SCAN", "program": "dft", "energy_above_hull_meV_per_atom": 7, "magnetic_order": "none"}, "notes_on_the_results": {"notes": ["The gap is wider than any in our tests, so the band edges may be off by more than in those.", "Another cut of this face, which the learned potential puts about as low or lower, wasn't calculated to the end or failed a check.", "The remaining notes are on the crystal's structure and ground state.", "Learned potentials relaxed some other structures of this formula and put them higher, and DFT didn't calculate them, so one may still be lower."]}, "run_times": {"this_property": ["The learned potential PET-OMat, first guess at the structure, which DFT may not use (38 atoms): 12 s on 4 vCPUs (AMD EPYC).", "The learned potential PET-OMat, screening and relaxations of candidate slabs, 4 runs: from 2.8 min (at most 128 atoms, 1 face) to 19 min (at most 128 atoms, 11 faces) on 16 vCPUs (AMD EPYC), summing to 37 min.", "r²SCAN relaxation in a fixed cell, 9 runs (cell with vacuum): from 50 s (114 atoms, 6 k-points, 7 steps) to 3.4 min (190 atoms, 2 k-points, 8 steps) on 16 vCPUs (Intel Xeon), summing to 15 min.", "r²SCAN single point, 14 runs: from 14 s (76 atoms, 4 k-points, cell with vacuum) to 3.4 min (190 atoms, 6 k-points, cell with vacuum) on 16 vCPUs (Intel Xeon), summing to 15 min.", "r²SCAN single point, 2 runs (38 atoms): 41 s (3×3×3 k-mesh) and 61 s (36 k-points) on 4 vCPUs (Intel Xeon).", "r²SCAN single point with band energies, 4 runs (cell with vacuum): from 1.7 min (114 atoms, 9 k-points, bands at 16 k-points) to 13 min (190 atoms, 6 k-points, bands at 14 k-points) on 16 vCPUs (Intel Xeon), summing to 23 min.", "r²SCAN single point with band energies (38 atoms, 3×3×3 k-mesh, bands at 1 k-point): 45 s on 4 vCPUs (Intel Xeon).", "HSE06 single point with band energies (38 atoms, 3×3×3 k-mesh, bands at 2 k-points): 68 s on 16 vCPUs (AMD EPYC).", "HSE06 single point, 4 runs (cell with vacuum): from 1.8 min (76 atoms, 4 k-points) to 3.7 min (114 atoms, 2 k-points) on 16 vCPUs (Intel Xeon), summing to 12 min.", "Together these used 28 vCPU-hours.", "These runs were for 5 cuts of its faces together."]}}